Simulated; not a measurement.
{"property": "core-level binding energies and their shifts (XPS)", "surface": "hydroxylated monoclinic HfO₂(001), with 7.6 bridging OH per nm²", "species": "SiMe3Cl (chlorotrimethylsilane), after a reaction on the surface. It is split into C3H9Si (bonded to the surface's O) and Cl (bonded to the surface's Hf). Within the adsorbate 1 Si–Cl bond opened.", "structure_from": "r²SCAN+rVV10 in our DFT code relaxed it, after a search with a learned potential. That search was for the whole adsorbate and met this product on the way, so other products may lie lower, and the barrier to it wasn't calculated. In that functional it lies at -1.40 eV from the clean slab and the free adsorbate.", "series": ["Core levels of the products of the adsorption of trimethylsilyl compounds, Me3SiX, on hydroxylated monoclinic HfO₂(001), with 7.6 bridging OH per nm², changing the group X", "Core levels of the products of the adsorption of the methylchlorosilanes on hydroxylated monoclinic HfO₂(001), with 7.6 bridging OH per nm², changing the number of Cl", "Core levels of the products of the adsorption of SiMe3Cl on hydroxylated HfO₂, changing its form and face", "Core levels of the products of the adsorption of SiMe3Cl on monoclinic HfO₂(001), changing how the surface is ended"], "slab": "The slab was cut from the bulk crystal, with 4 trilayers, of which the lowest is held. Water was split on it, at places that were sought with the learned potential PET-MAD and ranked in r²SCAN+rVV10. Its back has the same ending, which is held too. Here its cell has 25 H, 72 O, 32 Hf, Si, 3 C and Cl in all, on 1.06 nm², which makes 0.95 of the added species per nm².", "definition": "A binding energy is the energy that takes one electron out of that atom's core shell, with the other electrons relaxed and the nuclei held, as in the main line of an X-ray photoelectron spectrum (XPS). It counts from the clean face's vacuum level, with the substrate's own lines held where they are on the clean face, as spectra are aligned in practice. A measured spectrum counts from the sample's Fermi level, and so lies several eV lower, so it's the distances between the lines here, the substrate's included, that compare with one. A shift is this line less the other, so that a positive one is a higher binding energy. Its initial-state part is the change in the depth of the shell's Kohn–Sham level without a hole, and its final-state part is the rest, which is negative where the hole is better screened. Satellites, multiplets and vibrations are left out.", "method": "Plane-wave PAW DFT in VASP 6.6.1, in r²SCAN, HSE06 and PBEsol, all on that one structure, with a cutoff of 450 eV, real-space projectors, Gaussian smearing of 0.05 eV, the Γ point, and the Coulomb kernel cut off across the vacuum. The PAW files are H, O, Hf_sv_GW, Si_GW, C and Cl_GW. Each energy is the difference of two self-consistent total energies, with and without the hole (ΔSCF). The hole is spherical and has no spin, and the rest of the core is frozen. The runs have no spin. The electron leaves the slab. Our own classical correction turns the thin slab, with a hole in every cell, into a thick solid with one hole. It treats the hole as a charge in a layered dielectric (after Komsa and Pasquarello, Phys. Rev. Lett. 110, 095505, 2013), whose permittivity is the slab's own answer to a field in r²SCAN. With a hole the bands' fillings are held, with few or no empty bands, so VASP's warnings of too few bands and of their order are expected. The energy is minimised until a step gains under 3 meV, or for at most 16 steps (twice, if those still gain over 30), in PBEsol from the ground state's orbitals, and then in each other functional from the last one's. That aims at the state which grows out of the ground state, though where the hole pulls an empty level down, electrons can drift into it. Charges are Bader's, from critic2, and count the hole's own. They're only a rough guide to a shift, since a hole makes its atom's basin swell, and the border between two atoms of one element moves easily. So a species' gain of Bader electrons overstates what the hole draws from the slab, most of all where its atom is bonded to the surface. A bond here is a distance within about 0.4 Å of the sum of two covalent radii. For H that is 0.3 Å, so a line's fragment may be named without an H that bridges to the surface.", "scale": "The calculation gives only differences, so each functional is made to match one measured line of each element, which no shift depends on: Si 2p3/2 at 107.1 eV in SiH4 gas (our estimate from the 107.3 eV that Ozaki et al., 2016 give for Si 2p, which we take for the doublet's centre); Cl 2p3/2 at 207.39 eV in HCl gas (as given by Beach, 1985); C 1s at 290.84 eV in CH4 gas (as given by Wang and Chong, 2025); Hf 4f7/2 at 14.2 eV from the Fermi level in hafnium (as given by the X-Ray Data Booklet), with HSE06 made to match r²SCAN on HfCl4 gas instead; O 1s at 539.9 eV in H2O gas (as given by Ozaki et al., 2016). ", "known_errors": "Our lab check was on OH, water and small molecules on oxides, half of them on TiO₂. r²SCAN missed 14 measured shifts between two lines of one element in one sample by 0.30 eV on average, or 11% of their mean size (HSE06 by 0.31 eV and PBEsol by 0.29 eV), and by 1.1 at most, and had the right sign in 14 of the 14 of 0.2 eV or more. It missed 4 distances between lines of unlike elements by 0.34 eV on average, or 0.16% (HSE06 by 0.26 eV and PBEsol by 0.53 eV), and by 0.5 at most. That met our own marks. It had no case like this one, with such a species on this sort of substrate, so these values' errors may be larger. A transition metal's own line in a compound is less sure: r²SCAN missed 6 measured shifts of Ti, Cr, Fe and Co between gases by 0.45 eV on average, or 18% (HSE06 by 0.30 eV). The scale of Hf is set in a metallic crystal, and carries over to other materials less well. On such scales r²SCAN's binding energies of gases were off from measurements by -0.1 to +0.1 eV for Sn, -1.2 to -0.3 eV for Ti, -1.1 to -0.3 eV for Cr, +0.3 to +0.4 eV for Fe and +0.2 to +0.9 eV for Co (at most 0.3%), and no other element was tested. A distance between such a line and another element's has that error too, and shifts between like compounds should be surer. On the molecules by which we chose the PAW files, r²SCAN's shifts differed on average from those of all-electron PySCF, whose whole core relaxes, by 0.18 eV for Si (7%; 6 molecules; 0.11 eV in the final-state part alone), 0.09 eV for Cl (3%; 7 molecules; 0.03 eV in the final-state part alone), 0.05 eV for C (1%; 10 molecules; 0.03 eV in the final-state part alone), 0.04 eV for Hf (2%; 3 molecules; 0.25 eV in the final-state part alone) and 0.03 eV for O (2%; 8 molecules; 0.05 eV in the final-state part alone). In tests on a few insulators and semiconductors, a line moved by 0.03 eV on average and 0.16 at most with the holes twice as far apart, at the same coverage (21 holes, in PBEsol); by 0.03 eV on average and 0.10 at most with a thicker slab (9 holes, in PBEsol); by 0.01 eV on average and 0.08 at most with a finer k-mesh (15 holes, in PBEsol); by 0.03 eV on average and 0.13 at most with a cutoff of 600 eV and exact projectors (9 holes, in r²SCAN). Between our thin slabs of one compound, the distance of the substrate's own lines from each other varies by up to about 0.4 eV (0.7 in SrTiO₃). No shift of a surface species from a free molecule was checked against measurements, and such a one also has the error of the face's vacuum level. The lines are for this coverage, and include the field of the species in the other cells. In three PBEsol tests outside metals, a quarter of the coverage moved a line by 0.14 to 0.37 eV, or 14 to 27% of the species' change to the vacuum level. A line also depends on its structure: bonds 0.02 Å shorter moved one molecule's Hf 4f by 0.22 eV.", "substrate": {"about": "Its own lines are of a hole on one atom near the clean slab's middle, which is only 5 Å under its outermost atoms, moved by their initial-state shifts to the mean of that element's atoms there.", "binding_energy_eV": {"Hf 4f7/2": {"r²SCAN": 21.39, "HSE06": 21.39, "PBEsol": 21.0}, "O 1s": {"r²SCAN": 535.3, "HSE06": 535.31, "PBEsol": 535.4}}, "standard_deviation_of_those_atoms'_levels_in_r²SCAN_eV": {"Hf": 0.03, "O": 0.16}, "electronic_permittivity_in_the_slab's_middle_in_r²SCAN": 4.3, "change_of_the_vacuum_level_from_the_clean_face's_in_r²SCAN_eV": -0.14}, "lines": [{"line": "Si 2p3/2", "atom": "Si1", "which_is": "Si in C3H9Si, bonded to 3 C, and to O of the surface", "atoms_like_it_with_itself": 1, "bond_lengths_ang": {"C": [1.87, 1.87, 1.88], "surface O": [1.71]}, "height_over_the_clean_face's_outermost_heavy_atom_ang": 1.6, "binding_energy_eV": {"r²SCAN": 105.88, "HSE06": 105.94, "PBEsol": 105.82}, "shifts": [{"from": "free SiMe3Cl's Si bonded to 3 C and Cl", "eV": {"r²SCAN": -1.03, "HSE06": -1.01, "PBEsol": -1.07}, "initial-state_part_in_r²SCAN_eV": 0.03, "final-state_part_in_r²SCAN_eV": -1.06}], "in_r²SCAN": {"bader_charge_without_and_with_the_hole_e": [2.88, 2.09], "species'_gain_of_bader_electrons_with_the_hole": 0.26, "correction_for_the_hole's_images_already_included_eV": 3.46}}, {"line": "Cl 2p3/2", "atom": "Cl2", "which_is": "Cl, bonded to Hf of the surface", "atoms_like_it_with_itself": 1, "bond_lengths_ang": {"surface Hf": [2.55]}, "hydrogen_bonds": ["accepted from O, 2.45 Å from the H"], "height_over_the_clean_face's_outermost_heavy_atom_ang": 1.3, "binding_energy_eV": {"r²SCAN": 202.82, "HSE06": 202.81, "PBEsol": 202.9}, "shifts": [{"from": "free SiMe3Cl's Cl bonded to Si", "eV": {"r²SCAN": -2.51, "HSE06": -2.49, "PBEsol": -2.43}, "initial-state_part_in_r²SCAN_eV": -0.99, "final-state_part_in_r²SCAN_eV": -1.52}], "in_r²SCAN": {"bader_charge_without_and_with_the_hole_e": [-0.73, 0.03], "species'_gain_of_bader_electrons_with_the_hole": 0.2, "correction_for_the_hole's_images_already_included_eV": 3.31}}, {"line": "C 1s", "atom": "C3", "which_is": "C in C3H9Si, bonded to 3 H and Si", "atoms_like_it_with_itself": 3, "bond_lengths_ang": {"H": [1.09, 1.09, 1.1], "Si": [1.87]}, "height_over_the_clean_face's_outermost_heavy_atom_ang": 1.7, "binding_energy_eV": {"r²SCAN": 288.86, "HSE06": 288.9, "PBEsol": 288.86}, "shifts": [{"from": "free SiMe3Cl's C bonded to 3 H and Si", "eV": {"r²SCAN": -1.29, "HSE06": -1.27, "PBEsol": -1.33}, "initial-state_part_in_r²SCAN_eV": -0.09, "final-state_part_in_r²SCAN_eV": -1.2}], "in_r²SCAN": {"bader_charge_without_and_with_the_hole_e": [-0.75, -1.42], "species'_gain_of_bader_electrons_with_the_hole": 0.11, "range_of_the_like_atoms'_initial-state_shifts_from_this_one_eV": [-0.1, 0.22], "correction_for_the_hole's_images_already_included_eV": 3.46}}, {"line": "Hf 4f7/2", "atom": "Hf4", "which_is": "surface Hf bonded to 6 O, and to Cl of the species", "atoms_like_it_with_itself": 1, "bond_lengths_ang": {"O": [2.0, 2.08, 2.13, 2.14, 2.21, 2.29], "species Cl": [2.55]}, "height_over_the_clean_face's_outermost_heavy_atom_ang": -1.1, "binding_energy_eV": {"r²SCAN": 21.29, "HSE06": 21.28, "PBEsol": 20.91}, "shifts": [{"from": "the substrate's own line", "eV": {"r²SCAN": -0.1, "HSE06": -0.11, "PBEsol": -0.09}, "initial-state_part_in_r²SCAN_eV": -0.24, "final-state_part_in_r²SCAN_eV": 0.14}], "in_r²SCAN": {"bader_charge_without_and_with_the_hole_e": [2.63, 2.76], "correction_for_the_hole's_images_already_included_eV": 3.07}}, {"line": "O 1s", "atom": "O5", "which_is": "surface O bonded to 2 Hf, and to Si of the species", "atoms_like_it_with_itself": 1, "bond_lengths_ang": {"Hf": [2.1, 2.23], "species Si": [1.71]}, "hydrogen_bonds": ["accepted from O, 2.27 Å from the H"], "height_over_the_clean_face's_outermost_heavy_atom_ang": -0.1, "binding_energy_eV": {"r²SCAN": 536.22, "HSE06": 536.23, "PBEsol": 536.26}, "shifts": [{"from": "the substrate's own line", "eV": {"r²SCAN": 0.92, "HSE06": 0.92, "PBEsol": 0.85}, "initial-state_part_in_r²SCAN_eV": 0.45, "final-state_part_in_r²SCAN_eV": 0.47}], "in_r²SCAN": {"bader_charge_without_and_with_the_hole_e": [-1.48, -0.89], "correction_for_the_hole's_images_already_included_eV": 3.22}}], "agreement_of_the_functionals": {"shifts_whose_sign_they_agree_on": 4, "shifts_whose_sign_they_disagree_on": 0, "other_shifts_within_0.1_eV_of_zero_in_one_or_more": 1, "their_mean_span": "0.06 eV, or 5% of the shifts' mean size"}, "clean_face's_top_atoms'_binding_energies_in_r²SCAN_eV": ["O bonded to H and 2 Hf, 0.0 Å deep: 536.45", "Hf bonded to 6 O, 1.2 Å deep: 21.38", "Hf bonded to 7 O, 1.5 Å deep: 21.54", "O bonded to 2 Hf, 0.3 Å deep: 534.67", "O bonded to 3 Hf, 1.7 Å deep: 535.20", "O bonded to 4 Hf, 2.8 Å deep: 535.68", "O bonded to H and 2 Hf, 0.7 Å deep: 536.60"], "structure": {"about": "In Å, with z along the outward normal. The atoms with lines are numbered, and the rest of the species and the slab's nearest atoms follow.", "cell_ang": [[10.179, 0.0, 0.0], [0.0, 10.368, 0.0], [0.0, 0.0, 25.0]], "atoms": ["Si1 0.00 0.00 0.00", "Cl2 -3.32 -0.40 -0.35", "C3 1.85 0.27 0.13", "Hf4 -4.07 -1.15 -2.67", "O5 -0.32 -0.15 -1.67", "H 2.45 -0.54 -0.28", "H 2.16 1.20 -0.35", "H 2.12 0.33 1.19", "C -0.38 -1.55 0.97", "H 0.43 -2.27 0.91", "H -0.48 -1.25 2.02", "H -1.31 -2.04 0.69", "C -0.89 1.45 0.79", "H -1.67 1.90 0.17", "H -1.40 1.11 1.69", "H -0.19 2.23 1.10", "O -5.73 -0.26 -2.01", "H -0.10 2.63 -0.85", "O -2.82 0.36 -3.37", "Hf 1.03 -1.27 -2.83", "O -4.88 -2.85 -1.67", "O -4.60 -2.64 -4.12", "O -2.18 -2.27 -2.44", "Hf -1.10 1.37 -3.10", "H -1.79 -1.88 -1.65", "O -5.09 -0.12 -4.44", "H 3.47 -1.46 -2.12", "H 0.72 -3.47 -1.18", "H -4.39 1.66 -1.12", "O 0.23 2.40 -1.73", "O 0.20 -2.81 -1.64", "O -0.10 -0.16 -4.35", "O 2.82 -2.20 -2.37", "O -2.25 2.99 -2.24", "H -4.97 -2.89 -0.71", "O -7.32 3.01 -2.34", "H -1.62 3.69 -1.99", "O 2.18 0.33 -3.38", "H -6.68 3.67 -1.97", "Hf -6.20 1.32 -3.11"]}, "run_times": ["the ground state of a slab in VASP, in PBEsol and then r²SCAN and then HSE06, with its answer to a field (134 atoms): 1,704 s on 16 vCPUs (AMD EPYC).", "a core hole of a slab in VASP, in PBEsol and then r²SCAN and then HSE06, 5 runs (134 atoms): 1,232 to 2,060 s each on 16 vCPUs (AMD EPYC, Intel Xeon)."]}